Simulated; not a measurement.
{"material": "amorphous HfSiO₄", "defect": "Cl in place of O", "method": "These results are calculated by density functional theory, in the hybrid HSE06 unless a key names another functional. The film is modelled by 6 periodic cells, with no surface, which were chosen from 8 for a low energy, a wide gap and few dangling bonds. First the learned potential PET-MAD-S 1.6 quenched them from the melt at about 70 K/ps, with springs to keep hot anions from pairing. r²SCAN then aged each by keeping whichever of over 100 local disturbances lowered it, and r²SCAN+rVV10 relaxed it to zero stress. Plain r²SCAN then relaxed its atoms once more. Each site is a random O atom of a cell. The film only relaxes about the defect, and isn't melted or annealed with it, so an impurity that was there during growth may be bonded otherwise. Our plane-wave PAW DFT code relaxed each charge at fixed volume and spin, first in r²SCAN (500 eV) from distorted starts and from the neighbouring charges' structures, and then in HSE06 (450 eV) from the best of those, at Γ. Spin–orbit coupling and zero-point motion are left out. Charged cells have Kumagai and Oba's correction, and vertical levels that of Gake et al., both in our own code, with the film's dielectric constants from perturbation theory in r²SCAN, at Γ in one to three of its cells.", "known_error": "In our tests, mostly on vacancies, H and main-group guests in oxides and nitrides, a site's thermodynamic level in HSE06 moved by 0.05 eV in VASP at the same structures (root mean square), by 0.2 in a cell four times as large, and by 0.2 with 60% more starts, which moved a mean of six sites by 0.1. Most hardly moved, and a few by 1 eV or more. Those starts moved HSE06's vertical levels by 0.4 eV, and formation energies in both HSE06 and r²SCAN by 0.2, apart from two sites in Si₃N₄. Where we compared them, HSE06's gaps of such cells lay from about 1.5 eV under measured ones (SiO₂ and AlN) to about 1 over (Nb₂O₅), so whether a level near an edge is in a real film's gap isn't settled.", "check_against_measurements": "In HSE06, eleven vertical levels in amorphous oxides were 0.9 eV from measured absorption, photoemission and detrapping energies (root mean square), which misses our bar of 0.6, though an absorption also has the attraction that these leave out. The error in a change was 1.2 eV, against 2.1 for predicting none. HSE06's thermodynamic levels in two silicate glasses failed against redox potentials in melts: under 80% of pairs were in order, and changes were worse than predicting none. A melt compensates each charge and these cells don't, and the errors follow the defect's charge, by about 1 eV for each unit.", "definitions": "A level is the Fermi level at which two relaxed charges are equal in energy, whatever barrier lies between them. A vertical level keeps the atoms of its first charge, and has no attraction between electron and hole. Each method's edges are its own highest filled and lowest empty levels of the same cell with nothing added. They can be tail states, and they and the film's own traps can lie on the miscoordinated atoms that a fast quench leaves. U is the level at which a charge gains an electron less that at which it loses one. It is given only at sites where every carrier is on or beside the defect, so its mean needn't be the difference of the mean levels. A carrier counts as spread if under about half of it lies in a sphere of 15 atoms' volume. So small a cell can't hold a shallow, hydrogen-like state. A state with no unpaired electron is spin-restricted. Each method has its own state of each charge, which is the lowest that it found, except that one with a spread carrier has to be 0.7 eV lower to count, and one with a carrier trapped elsewhere 0.5 eV. Charges that weren't tried can be lower, as the film itself can trap further carriers. A bond is any contact within 0.45 Å of the covalent radii's sum that no third atom bridges at over 80°. Formation energies have the Fermi level at the method's own valence edge, and exchange atoms with Cl₂ molecules and O₂ molecules. They leave out what the glass itself gained, where undoing the defect shows a gain.", "charges_tried": ["+1", "0", "−1"], "sites": 6, "levels": [{"charges": "+1/0", "above_valence_edge_in_hse06_ev": {"mean": 4.94, "standard_deviation": 0.38, "sites": 6}, "below_conduction_edge_in_hse06_ev": {"mean": 1.0, "standard_deviation": 0.41, "sites": 6}, "above_valence_edge_by_site_in_hse06_ev": [5.13, 4.88, 4.36, 5.38, 5.21, 4.67], "above_valence_edge_where_all_carriers_are_on_or_beside_the_defect_in_hse06_ev": {"mean": 5.15, "standard_deviation": 0.21, "sites": 4}, "above_valence_edge_in_r2scan_ev": {"mean": 4.05, "standard_deviation": 0.37, "sites": 6}, "notes_on_hse06": ["At 3 of the 6 sites the spin changes on the atoms beside the Cl, and hardly on the Cl itself.", "At 2 of the 6 sites a carrier lies mainly on the film's atoms beyond the defect's first neighbours at charge 0, in a trap that the film has anyway or that the defect made."]}, {"charges": "0/−1", "above_valence_edge_in_hse06_ev": {"mean": 3.59, "standard_deviation": 0.6, "sites": 6}, "below_conduction_edge_in_hse06_ev": {"mean": 2.35, "standard_deviation": 0.62, "sites": 6}, "above_valence_edge_by_site_in_hse06_ev": [4.28, 3.64, 3.11, 2.9, 4.3, 3.31], "above_valence_edge_where_all_carriers_are_on_or_beside_the_defect_in_hse06_ev": {"mean": 4.28, "sites": 1}, "above_valence_edge_in_r2scan_ev": {"mean": 2.81, "standard_deviation": 0.6, "sites": 6}, "notes_on_hse06": ["At 3 of the 6 sites a carrier lies mainly on the film's atoms beyond the defect's first neighbours at charge −1, in a trap that the film has anyway or that the defect made.", "At 2 of the 6 sites a carrier lies mainly on the film's atoms beyond the defect's first neighbours at charge 0 and −1, in a trap that the film has anyway or that the defect made."]}, {"charges": "+1/−1", "above_valence_edge_in_hse06_ev": {"mean": 4.26, "standard_deviation": 0.4, "sites": 6}, "below_conduction_edge_in_hse06_ev": {"mean": 1.67, "standard_deviation": 0.44, "sites": 6}, "above_valence_edge_by_site_in_hse06_ev": [4.7, 4.26, 3.73, 4.14, 4.76, 3.99], "above_valence_edge_where_all_carriers_are_on_or_beside_the_defect_in_hse06_ev": {"mean": 4.7, "sites": 1}, "above_valence_edge_in_r2scan_ev": {"mean": 3.43, "standard_deviation": 0.41, "sites": 6}, "notes_on_hse06": ["At 5 of the 6 sites a carrier lies mainly on the film's atoms beyond the defect's first neighbours at charge −1, in a trap that the film has anyway or that the defect made."]}], "vertical_levels": [{"from_charge": "0", "to_charge": "+1", "above_valence_edge_in_hse06_ev": {"mean": 3.01, "standard_deviation": 0.64, "sites": 4}, "below_conduction_edge_in_hse06_ev": {"mean": 2.92, "standard_deviation": 0.62, "sites": 4}, "above_valence_edge_by_site_in_hse06_ev": [2.55, 3.43, null, 2.38, 3.69, null], "notes_on_hse06": ["At 2 of the 6 sites there is no value, as a carrier lay away from the defect, the orbital nearest the gap wasn't the defect's, the changed state wasn't found on it, or a calculation failed. The mean leaves such sites out."]}, {"from_charge": "0", "to_charge": "−1", "above_valence_edge_in_hse06_ev": {"mean": 5.88, "standard_deviation": 0.21, "sites": 2}, "below_conduction_edge_in_hse06_ev": {"mean": 0.03, "standard_deviation": 0.25, "sites": 2}, "above_valence_edge_by_site_in_hse06_ev": [6.03, null, null, 5.73, null, null], "notes_on_hse06": ["At 1 of the 6 sites it lies within the conduction band.", "At 4 of the 6 sites there is no value, as a carrier lay away from the defect, the orbital nearest the gap wasn't the defect's, the changed state wasn't found on it, or a calculation failed. The mean leaves such sites out."]}, {"from_charge": "−1", "to_charge": "0", "above_valence_edge_in_hse06_ev": {"mean": 2.58, "sites": 1}, "below_conduction_edge_in_hse06_ev": {"mean": 3.3, "sites": 1}, "above_valence_edge_by_site_in_hse06_ev": [2.58, null, null, null, null, null], "notes_on_hse06": ["At 5 of the 6 sites there is no value, as a carrier lay away from the defect, the orbital nearest the gap wasn't the defect's, the changed state wasn't found on it, or a calculation failed. The mean leaves such sites out."]}], "u_by_charge_in_hse06_ev": {"0": {"mean": -0.85, "sites": 1}}, "states_in_hse06": [{"charge": "+1", "sites_where_it_is_the_lowest_of_the_charges_tried_somewhere_in_the_gap": 6, "sites_by_unpaired_electrons": {"0": 6}, "bonds_of_the_added_Cl": {"Hf": {"mean_number": 2.0, "mean_length_angstrom": 2.68}, "Si": {"mean_number": 0.5, "mean_length_angstrom": 2.12}}, "formation_energy_in_hse06_ev": {"mean": -0.3, "standard_deviation": 0.78, "sites": 6}, "formation_energy_in_r2scan_ev": {"mean": 0.46, "standard_deviation": 0.78, "sites": 6}}, {"charge": "0", "sites_by_where_its_carriers_lie": {"on or beside the defect": 4, "some trapped elsewhere in the film": 2}, "sites_where_it_is_the_lowest_of_the_charges_tried_somewhere_in_the_gap": 0, "sites_by_unpaired_electrons": {"1": 6}, "sites_by_element_with_most_spin": {"Hf": 4, "Si": 2}, "the_guests_spin_and_bonds_are_of": "the 4 of these sites with no carrier elsewhere", "spin_on_the_added_Cl_where_the_state_has_unpaired_electrons": {"mean": 0.11, "standard_deviation": 0.05, "sites": 4}, "bonds_of_the_added_Cl": {"Hf": {"mean_number": 2.0, "mean_length_angstrom": 2.72}, "Si": {"mean_number": 0.8, "mean_length_angstrom": 2.27}}, "formation_energy_in_hse06_ev": {"mean": 4.64, "standard_deviation": 0.82, "sites": 6}, "formation_energy_in_r2scan_ev": {"mean": 4.51, "standard_deviation": 0.79, "sites": 6}}, {"charge": "−1", "sites_by_where_its_carriers_lie": {"some trapped elsewhere in the film": 5, "on or beside the defect": 1}, "sites_where_it_is_the_lowest_of_the_charges_tried_somewhere_in_the_gap": 6, "sites_by_unpaired_electrons": {"0": 6}, "the_guests_spin_and_bonds_are_of": "the 1 of these sites with no carrier elsewhere", "bonds_of_the_added_Cl": {"Hf": {"mean_number": 1.0, "mean_length_angstrom": 2.51}}, "formation_energy_in_hse06_ev": {"mean": 8.23, "standard_deviation": 0.75, "sites": 6}, "formation_energy_in_r2scan_ev": {"mean": 7.31, "standard_deviation": 0.75, "sites": 6}}], "film": {"cells": 6, "atoms_in_a_cell": {"Hf": 18, "O": 72, "Si": 18}, "atoms_of_all_its_cells_by_number_of_bonds_in_r2scan": {"Hf": {"5": 20, "6": 59, "7": 25, "8": 4}, "O": {"2": 219, "3": 196, "4": 17}, "Si": {"4": 107, "5": 1}}, "density_in_r2scan_rvv10_g_per_cm3": 5.42, "static_dielectric_constant_in_r2scan": 9.19, "electronic_dielectric_constant_in_r2scan": 3.09, "gap_in_hse06_ev": 5.94, "gap_in_r2scan_ev": 4.77, "cells_found_to_trap_one_hole_stably_with_nothing_added_in_hse06": "6 of 6", "level_of_that_hole_above_valence_edge_in_hse06_ev": {"mean": 0.82, "standard_deviation": 0.19, "sites": 6}, "cells_found_to_trap_one_electron_stably_with_nothing_added_in_hse06": "6 of 6", "level_of_that_electron_above_valence_edge_in_hse06_ev": {"mean": 5.36, "standard_deviation": 0.13, "sites": 6}}, "run_times": ["a batch of r²SCAN relaxations in our DFT code, 93 runs (108 atoms): 13 to 969 s each on 16 vCPUs (AMD EPYC, Intel Xeon).", "a batch of HSE06 relaxations in our DFT code, 33 runs (2 to 108 atoms): 10 to 1,132 s each on 16 vCPUs (AMD EPYC, Intel Xeon).", "a batch of HSE06 single points in our DFT code, 5 runs (108 atoms): 47 to 223 s each on 16 vCPUs (AMD EPYC)."]}